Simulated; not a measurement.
{"fragment": "CH2C(CH2)N", "formula": "C3H4N", "face": "NiSi₂(111)", "about": "Part of a network of reactions for the thermal atomic layer deposition of NiSi2 on itself. The slab was cut from the crystal at rev-vdW-DF2's lattice (a = 5.437 Å), and is 10.9 Å thick, with its lowest 50% of atoms held and Si outermost. In rev-vdW-DF2 it had the lowest surface energy of 18 endings of 9 low-index faces that aren't polar, each in its smallest cell, at chemical potentials midway between those of the film's equilibria with its two neighbouring solids. In rev-vdW-DF2's tests of this slab with Cl, CO and an adatom, a finer k-mesh than the energies' moved an energy of adsorption by up to 0.02 eV (2.5%), a wider cell (where the site was the same) by 0.009 eV (1.1%), and more held layers by 0.01 eV (1.2%), where the percentages are of those energies' mean size.", "method": "Plane-wave PAW DFT. rev-vdW-DF2 made the structures and vibrations, from starts that learned potentials proposed, and r²SCAN+rVV10, optB88-vdW and RPBE are single points on those structures. optB88-vdW is close kin to rev-vdW-DF2, so their agreement shows little, and RPBE has no dispersion, so it binds large fragments too weakly. A star marks what is adsorbed. Each fragment is alone in its cell on a clean face, where a film that grows is crowded and rough. Energies are electronic, with no zero-point energy unless they say so. The slab is Ni36Si72, with its lowest 54 atoms held, in a cell of 1.15 nm² by 27.5 Å, with a dipole correction. Its k-mesh is 2×2 shifted for structures and 3×3 shifted for energies, which are extrapolated from a Gaussian smearing of 0.2 eV. Each energy had a search for lower electronic states. rev-vdW-DF2's also tested for a magnet, and the other methods have spin only where it found one. Free molecules and solids were relaxed in rev-vdW-DF2 too, in cells and meshes of their own, and each method has one cutoff for them and the slab. Atoms count as bonded within 1.22 times the sum of their covalent radii plus 0.1 Å, and hollows of different stacking aren't told apart. Wavenumbers are with the slab held still, so by the reduced mass the stretch of a bond to one of its atoms is too low, by up to about half where that atom is much the lighter.", "search": "The learned potential PET-MAD relaxed 112 starts, which were made by docking it at random sites. It then tried 64 changes to the lowest. Another learned potential relaxed 144 more starts. DFT relaxed 3 of the proposed structures.", "known_errors": ["Against 9 binding energies of H, O and small molecules on Ru, Rh and Ir, derived from measurements, the mean absolute error was 0.33 eV (29% of the mean size) in rev-vdW-DF2, 0.49 (43%) in r²SCAN+rVV10, 0.33 (29%) in optB88-vdW and 0.29 (25%) in RPBE. In rev-vdW-DF2, all of them were too strong. RPBE's error is mostly that of NH₃ and two alkanes, which it binds too weakly or not at all. In rev-vdW-DF2, 7 differences between them of over 0.2 eV (0.61 on average) were 25% off, and 100% had the right sign. So rev-vdW-DF2 missed our pass mark (0.2 eV and 25%, with differences under 50% off and 85% right in sign). Trends between faces are barely tested. No measured case had a halogen, a precursor or a large ligand, or was on Mo or a compound.", "A random 75 early fragments were searched again, about three times as hard and from another seed. In rev-vdW-DF2 that found a state over 0.1 eV lower (3% of a mean formation energy) in 6 of them, by at most 0.8 eV. The larger ones among them had had about 50 to 65 starts on PET-MAD, where later ones have 112."], "first_starts_that_became_something_else_on_PET-MAD": {"cyclo[C(CH2)CH2N]*": 12, "cyclo[C(N)CH2CH2]*": 1, "CH2CN* + CH2*": 1}, "formation_energy_eV": {"reaction": "3 CH4(g) + NH3(g) → CH2C(CH2)N* + 5.5 H2(g)", "rev-vdW-DF2": 2.84, "r²SCAN+rVV10": 3.15, "optB88-vdW": 2.7, "RPBE": 4.04, "range": "1.34 eV, 42% of their mean size (0.45 eV without RPBE)", "signs": "agree"}, "in_rev-vdW-DF2": {"bonded": "C to 1 Si (×2); N to 1 Si", "bonds_to_the_slab_Å": {"C1–Si(s)": [1.98], "C5–Si(s)": [1.98], "N8–Si(s)": [1.7]}, "own_bonds_Å": {"C1–H2": 1.1, "C1–H3": 1.1, "C1–C4": 1.5, "C4–C5": 1.5, "C5–H6": 1.1, "C5–H7": 1.1, "C4–N8": 1.3}, "bader_charge_e": -1.88, "bader_charges_e": {"C1": -0.55, "H2": 0.05, "H3": 0.03, "C4": 0.64, "C5": -0.56, "H6": 0.05, "H7": 0.03, "N8": -1.57}, "work_function_eV": {"clean": 4.74, "with_it": 4.48}, "largest_move_of_a_slab_atom_Å": 0.13, "poses_and_their_eV_above_it_on_the_structures_mesh": [["C to 1 Si (×2); N to 1 Si", 0.0], ["C to 1 Si (×2); N to 1 Si", 0.19]], "structure_Å": "C1 0.00 0.00 1.93; H2 -0.93 -0.39 2.36; H3 0.88 -0.41 2.44; C4 -0.01 1.50 1.86; C5 1.29 2.23 1.92; H6 1.16 3.23 2.36; H7 2.08 1.68 2.44; N8 -1.12 2.13 1.60; Si(s) 0.04 -0.66 0.06; Si(s) 1.88 2.52 0.05; Si(s) -1.84 2.55 0.11"}, "run_times": ["a search for a fragment's poses with the learned potential PET-MAD (116 atoms): 695 s on 16 vCPUs (AMD EPYC).", "relaxations with a learned potential, and not DFT (116 atoms): 22 s on one shared H100.", "rev-vdW-DF2 relaxation of a slab, 4 runs (108 to 116 atoms): 33 to 357 s each on 16 vCPUs (AMD EPYC, Intel Xeon).", "rev-vdW-DF2 single point on a slab, with a search for lower electronic states, 3 runs (108 to 116 atoms): 26 to 784 s each on 16 vCPUs (AMD EPYC, Intel Xeon).", "r²SCAN+rVV10 single point on a slab, with a search for lower electronic states, 2 runs (108 to 116 atoms): 128 to 340 s each on 16 vCPUs (AMD EPYC, Intel Xeon).", "optB88-vdW single point on a slab, with a search for lower electronic states, 2 runs (108 to 116 atoms): 47 to 98 s each on 16 vCPUs (AMD EPYC, Intel Xeon).", "RPBE single point on a slab, with a search for lower electronic states, 2 runs (108 to 116 atoms): 45 to 54 s each on 16 vCPUs (AMD EPYC).", "rev-vdW-DF2 force constants of an adsorbate by finite differences in the DFT code, 2 runs (116 atoms): 351 to 551 s each on 16 vCPUs (AMD EPYC, Intel Xeon)."]}